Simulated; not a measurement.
{"series": "on hydroxylated monoclinic HfO₂(001), with 7.6 bridging OH per nm²: first HfL₄ binds at O–H and loses L as HL; and in this step H₂O replaces the grafted group's L with OH, releasing HL", "what_changes": "the ligand L", "about": "These values are gathered from the members' own records, and the series may have further members that aren't given here. A pair of members is compared in the methods that have both. The methods disagree on it if two put it in opposite orders, each by more than any stated margin, and it's otherwise too close to tell if one is within that margin. Signs are counted likewise. A percentage is null where the mean size is within the margin. Agreement between methods doesn't show that they're right.", "quantities": [{"quantity": "the barrier from the lowest earlier minimum on the surface to the saddle, in eV"}, {"quantity": "the largest rise on the whole way from the reactants to the products, any desorption included, in eV"}, {"quantity": "the saddle's energy from the gas, in eV"}, {"quantity": "the adsorption energy, in eV", "methods_and_checks": ["Plane-wave PAW DFT on slabs in the DFT code, with no zero-point terms. A learned potential proposed the structures, r²SCAN+rVV10 converged them, and any other method is a single point on those. This sort of step missed our check against measurements. Against 4 measured apparent activation energies, of silanes with silica's OH and of water with Al–CH₃, with zero-point terms added, r²SCAN+rVV10 was off by 0.27 eV on average (31% of their mean size), and too low in 2. On the same structures the error was 0.26 eV (30%) in HSE06-D3(BJ), 0.28 eV (33%) in rev-vdW-DF2, 0.48 eV (56%) in RPBE. Of 5 differences over 0.3 eV between those cases, r²SCAN+rVV10 had the right sign in 3, and was off by 0.45 eV (55%) on average. One reference was measured in supercritical CO₂, and one is our slope through two measured rates. No barrier of a metal precursor, or on a nitride, was checked. As a rough test of energies, one molecule's ligand exchanges in r²SCAN+rVV10 released this share of a whole cycle's measured heat, which includes the film's condensation: 72% for Al₂O₃. RPBE has no dispersion term, so can put a state that dispersion binds, as it does a large adsorbed molecule, far too high. The methods' agreement is therefore also counted without it."], "members": [{"member": "Cl", "note": "Its own record lists a doubt. Its path starts with a bond already parted, so its barrier may be only a later part's.", "r²SCAN+rVV10": -1.24, "HSE06-D3(BJ)": -1.14, "rev-vdW-DF2": -1.05, "RPBE": -0.53, "ωB97M-V": -1.19}, {"member": "NEtMe", "note": "Its own record lists a doubt.", "r²SCAN+rVV10": -1.0, "HSE06-D3(BJ)": -0.9, "rev-vdW-DF2": -0.85, "RPBE": -0.26, "ωB97M-V": -0.98}, {"member": "NMe₂", "note": "Its own record lists a doubt. Its largest rise ends at a product far above its lowest. Its barrier is out of a deeper well, in which a bond has already changed.", "r²SCAN+rVV10": -1.05, "HSE06-D3(BJ)": -0.91, "rev-vdW-DF2": -0.85, "RPBE": -0.09, "ωB97M-V": -1.03}], "agreement": {"margin": 0.03, "all methods but RPBE": {"on_each_member's_sign": {"agree": 3, "disagree": 0}, "on_each_pair's_order": {"agree": 2, "disagree": 0, "too_close_to_tell": 1}}, "all methods": {"on_each_member's_sign": {"agree": 3, "disagree": 0}, "on_each_pair's_order": {"agree": 2, "disagree": 1}}, "HSE06-D3(BJ) against r²SCAN+rVV10": {"on_each_member's_sign": {"agree": 3, "disagree": 0}, "on_each_pair's_order": {"agree": 2, "disagree": 0, "too_close_to_tell": 1}, "mean_difference": 0.113, "mean_absolute_difference_as_percent_of_the_mean_size": 10.3, "mean_absolute_difference_in_changes_between_members_as_percent_of_their_mean_size": 16.7}, "rev-vdW-DF2 against r²SCAN+rVV10": {"on_each_member's_sign": {"agree": 3, "disagree": 0}, "on_each_pair's_order": {"agree": 2, "disagree": 0, "too_close_to_tell": 1}, "mean_difference": 0.18, "mean_absolute_difference_as_percent_of_the_mean_size": 16.4, "mean_absolute_difference_in_changes_between_members_as_percent_of_their_mean_size": 20.8}, "ωB97M-V against r²SCAN+rVV10": {"on_each_member's_sign": {"agree": 3, "disagree": 0}, "on_each_pair's_order": {"agree": 3, "disagree": 0}, "mean_difference": 0.03, "mean_absolute_difference_as_percent_of_the_mean_size": 2.7, "mean_absolute_difference_in_changes_between_members_as_percent_of_their_mean_size": 12.5}, "RPBE against r²SCAN+rVV10": {"on_each_member's_sign": {"agree": 3, "disagree": 0}, "on_each_pair's_order": {"agree": 2, "disagree": 1}, "mean_difference": 0.803, "mean_absolute_difference_as_percent_of_the_mean_size": 73.3, "mean_absolute_difference_in_changes_between_members_as_percent_of_their_mean_size": 104.2}}}, {"quantity": "the reaction energy, in eV", "methods_and_checks": ["Plane-wave PAW DFT on slabs in the DFT code, with no zero-point terms. A learned potential proposed the structures, r²SCAN+rVV10 converged them, and any other method is a single point on those. This sort of step missed our check against measurements. Against 4 measured apparent activation energies, of silanes with silica's OH and of water with Al–CH₃, with zero-point terms added, r²SCAN+rVV10 was off by 0.27 eV on average (31% of their mean size), and too low in 2. On the same structures the error was 0.26 eV (30%) in HSE06-D3(BJ), 0.28 eV (33%) in rev-vdW-DF2, 0.48 eV (56%) in RPBE. Of 5 differences over 0.3 eV between those cases, r²SCAN+rVV10 had the right sign in 3, and was off by 0.45 eV (55%) on average. One reference was measured in supercritical CO₂, and one is our slope through two measured rates. No barrier of a metal precursor, or on a nitride, was checked. As a rough test of energies, one molecule's ligand exchanges in r²SCAN+rVV10 released this share of a whole cycle's measured heat, which includes the film's condensation: 72% for Al₂O₃. RPBE has no dispersion term, so can put a state that dispersion binds, as it does a large adsorbed molecule, far too high. The methods' agreement is therefore also counted without it."], "members": [{"member": "Cl", "note": "Its own record lists a doubt. Its path starts with a bond already parted, so its barrier may be only a later part's.", "r²SCAN+rVV10": -0.1, "HSE06-D3(BJ)": 0.0, "rev-vdW-DF2": -0.08, "RPBE": -0.1, "ωB97M-V": -0.09}, {"member": "NEtMe", "note": "Its own record lists a doubt.", "r²SCAN+rVV10": -1.21, "HSE06-D3(BJ)": -1.13, "rev-vdW-DF2": -1.2, "RPBE": -2.13, "ωB97M-V": -1.1}, {"member": "NMe₂", "note": "Its own record lists a doubt. Its largest rise ends at a product far above its lowest. Its barrier is out of a deeper well, in which a bond has already changed.", "r²SCAN+rVV10": -1.0, "HSE06-D3(BJ)": -0.92, "rev-vdW-DF2": -0.98, "RPBE": -1.73, "ωB97M-V": -0.93}], "agreement": {"margin": 0.03, "all methods but RPBE": {"on_each_member's_sign": {"agree": 2, "disagree": 0, "too_close_to_tell": 1}, "on_each_pair's_order": {"agree": 3, "disagree": 0}}, "all methods": {"on_each_member's_sign": {"agree": 2, "disagree": 0, "too_close_to_tell": 1}, "on_each_pair's_order": {"agree": 3, "disagree": 0}}, "HSE06-D3(BJ) against r²SCAN+rVV10": {"on_each_member's_sign": {"agree": 2, "disagree": 0, "too_close_to_tell": 1}, "on_each_pair's_order": {"agree": 3, "disagree": 0}, "mean_difference": 0.0867, "mean_absolute_difference_as_percent_of_the_mean_size": 11.3, "mean_absolute_difference_in_changes_between_members_as_percent_of_their_mean_size": 1.8}, "rev-vdW-DF2 against r²SCAN+rVV10": {"on_each_member's_sign": {"agree": 3, "disagree": 0}, "on_each_pair's_order": {"agree": 3, "disagree": 0}, "mean_difference": 0.0167, "mean_absolute_difference_as_percent_of_the_mean_size": 2.2, "mean_absolute_difference_in_changes_between_members_as_percent_of_their_mean_size": 0.9}, "ωB97M-V against r²SCAN+rVV10": {"on_each_member's_sign": {"agree": 3, "disagree": 0}, "on_each_pair's_order": {"agree": 3, "disagree": 0}, "mean_difference": 0.0633, "mean_absolute_difference_as_percent_of_the_mean_size": 8.2, "mean_absolute_difference_in_changes_between_members_as_percent_of_their_mean_size": 9.0}, "RPBE against r²SCAN+rVV10": {"on_each_member's_sign": {"agree": 3, "disagree": 0}, "on_each_pair's_order": {"agree": 3, "disagree": 0}, "mean_difference": -0.55, "mean_absolute_difference_as_percent_of_the_mean_size": 71.4, "mean_absolute_difference_in_changes_between_members_as_percent_of_their_mean_size": 82.9}}}]}